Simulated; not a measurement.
{"series": "dissociative adsorption, as the cover of the other sites changes (reaction: Si₃H₈(g) → SiH(SiH₃)₂* + H*; crystal: Si; face: (001)-2×1; at the two atoms of one dimer (bare Si and bare Ge))", "what_changes": "the cover of the other sites", "about": "These values are gathered from the members' own records, and the series may have further members that aren't given here. A pair of members is compared in the methods that have both. The methods disagree on it if two put it in opposite orders, each by more than any stated margin, and it's otherwise too close to tell if one is within that margin. Signs are counted likewise. A percentage is null where the mean size is within the margin. Agreement between methods doesn't show that they're right.", "quantities": [{"quantity": "the barrier from the lowest earlier minimum on the surface to the saddle, in eV", "methods_and_checks": ["Plane-wave PAW DFT on slabs in the DFT code, with no zero-point terms. A learned potential proposed the structures, r²SCAN+rVV10 converged them, and any other method is a single point on those. This sort of step missed our check against measurements. Against 3 measured activation energies of hydrides' and HCl's sticking on Si(001) and Ge(001), with zero-point terms added and the lowest of our mechanisms for each, r²SCAN+rVV10 was off by 0.33 eV on average (98% of their mean size), and too low in each. On the same structures the error was 0.26 eV (77%) in HSE06-D3(BJ), 0.21 eV (62%) in rev-vdW-DF2, 0.19 eV (57%) in RPBE. An apparent activation energy of sticking is only a rough measure of the saddle's energy from the gas. RPBE has no dispersion term, so can put a state that dispersion binds, as it does a large adsorbed molecule, far too high. The methods' agreement is therefore also counted without it."], "members": [{"member": "H", "r²SCAN+rVV10": 0.29, "HSE06-D3(BJ)": 0.34, "rev-vdW-DF2": 0.34, "RPBE": 0.27, "ωB97M-V": 0.48}, {"member": "none", "r²SCAN+rVV10": 0.25, "HSE06-D3(BJ)": 0.35, "rev-vdW-DF2": 0.39, "RPBE": 0.29}], "agreement": {"margin": 0.03, "all methods but RPBE": {"on_each_member's_sign": {"agree": 2, "disagree": 0}, "on_each_pair's_order": {"agree": 0, "disagree": 1}}, "all methods": {"on_each_member's_sign": {"agree": 2, "disagree": 0}, "on_each_pair's_order": {"agree": 0, "disagree": 1}}, "HSE06-D3(BJ) against r²SCAN+rVV10": {"on_each_member's_sign": {"agree": 2, "disagree": 0}, "on_each_pair's_order": {"agree": 0, "disagree": 0, "too_close_to_tell": 1}, "mean_difference": 0.075, "mean_absolute_difference_as_percent_of_the_mean_size": 27.8, "mean_absolute_difference_in_changes_between_members_as_percent_of_their_mean_size": 125.0}, "rev-vdW-DF2 against r²SCAN+rVV10": {"on_each_member's_sign": {"agree": 2, "disagree": 0}, "on_each_pair's_order": {"agree": 0, "disagree": 1}, "mean_difference": 0.095, "mean_absolute_difference_as_percent_of_the_mean_size": 35.2, "mean_absolute_difference_in_changes_between_members_as_percent_of_their_mean_size": 225.0}, "RPBE against r²SCAN+rVV10": {"on_each_member's_sign": {"agree": 2, "disagree": 0}, "on_each_pair's_order": {"agree": 0, "disagree": 0, "too_close_to_tell": 1}, "mean_difference": 0.01, "mean_absolute_difference_as_percent_of_the_mean_size": 11.1, "mean_absolute_difference_in_changes_between_members_as_percent_of_their_mean_size": 150.0}}}, {"quantity": "the largest rise on the whole way from the reactants to the products, any desorption included, in eV", "methods_and_checks": ["Plane-wave PAW DFT on slabs in the DFT code, with no zero-point terms. A learned potential proposed the structures, r²SCAN+rVV10 converged them, and any other method is a single point on those. This sort of step missed our check against measurements. Against 3 measured activation energies of hydrides' and HCl's sticking on Si(001) and Ge(001), with zero-point terms added and the lowest of our mechanisms for each, r²SCAN+rVV10 was off by 0.33 eV on average (98% of their mean size), and too low in each. On the same structures the error was 0.26 eV (77%) in HSE06-D3(BJ), 0.21 eV (62%) in rev-vdW-DF2, 0.19 eV (57%) in RPBE. An apparent activation energy of sticking is only a rough measure of the saddle's energy from the gas. RPBE has no dispersion term, so can put a state that dispersion binds, as it does a large adsorbed molecule, far too high. The methods' agreement is therefore also counted without it."], "members": [{"member": "H", "r²SCAN+rVV10": 0.29, "HSE06-D3(BJ)": 0.34, "rev-vdW-DF2": 0.34, "RPBE": 0.41, "ωB97M-V": 0.48}, {"member": "none", "r²SCAN+rVV10": 0.25, "HSE06-D3(BJ)": 0.35, "rev-vdW-DF2": 0.39, "RPBE": 0.44}], "agreement": {"margin": 0.03, "all methods but RPBE": {"on_each_member's_sign": {"agree": 2, "disagree": 0}, "on_each_pair's_order": {"agree": 0, "disagree": 1}}, "all methods": {"on_each_member's_sign": {"agree": 2, "disagree": 0}, "on_each_pair's_order": {"agree": 0, "disagree": 1}}, "HSE06-D3(BJ) against r²SCAN+rVV10": {"on_each_member's_sign": {"agree": 2, "disagree": 0}, "on_each_pair's_order": {"agree": 0, "disagree": 0, "too_close_to_tell": 1}, "mean_difference": 0.075, "mean_absolute_difference_as_percent_of_the_mean_size": 27.8, "mean_absolute_difference_in_changes_between_members_as_percent_of_their_mean_size": 125.0}, "rev-vdW-DF2 against r²SCAN+rVV10": {"on_each_member's_sign": {"agree": 2, "disagree": 0}, "on_each_pair's_order": {"agree": 0, "disagree": 1}, "mean_difference": 0.095, "mean_absolute_difference_as_percent_of_the_mean_size": 35.2, "mean_absolute_difference_in_changes_between_members_as_percent_of_their_mean_size": 225.0}, "RPBE against r²SCAN+rVV10": {"on_each_member's_sign": {"agree": 2, "disagree": 0}, "on_each_pair's_order": {"agree": 0, "disagree": 0, "too_close_to_tell": 1}, "mean_difference": 0.155, "mean_absolute_difference_as_percent_of_the_mean_size": 57.4, "mean_absolute_difference_in_changes_between_members_as_percent_of_their_mean_size": 175.0}}}, {"quantity": "the saddle's energy from the gas, in eV", "methods_and_checks": ["Plane-wave PAW DFT on slabs in the DFT code, with no zero-point terms. A learned potential proposed the structures, r²SCAN+rVV10 converged them, and any other method is a single point on those. This sort of step missed our check against measurements. Against 3 measured activation energies of hydrides' and HCl's sticking on Si(001) and Ge(001), with zero-point terms added and the lowest of our mechanisms for each, r²SCAN+rVV10 was off by 0.33 eV on average (98% of their mean size), and too low in each. On the same structures the error was 0.26 eV (77%) in HSE06-D3(BJ), 0.21 eV (62%) in rev-vdW-DF2, 0.19 eV (57%) in RPBE. An apparent activation energy of sticking is only a rough measure of the saddle's energy from the gas. RPBE has no dispersion term, so can put a state that dispersion binds, as it does a large adsorbed molecule, far too high. The methods' agreement is therefore also counted without it."], "members": [{"member": "H", "r²SCAN+rVV10": -0.33, "HSE06-D3(BJ)": -0.5, "rev-vdW-DF2": -0.25, "RPBE": 0.41, "ωB97M-V": -0.28}, {"member": "none", "r²SCAN+rVV10": -0.58, "HSE06-D3(BJ)": -0.74, "rev-vdW-DF2": -0.44, "RPBE": 0.44}], "agreement": {"margin": 0.03, "all methods but RPBE": {"on_each_member's_sign": {"agree": 2, "disagree": 0}, "on_each_pair's_order": {"agree": 1, "disagree": 0}}, "all methods": {"on_each_member's_sign": {"agree": 0, "disagree": 2}, "on_each_pair's_order": {"agree": 0, "disagree": 0, "too_close_to_tell": 1}}, "HSE06-D3(BJ) against r²SCAN+rVV10": {"on_each_member's_sign": {"agree": 2, "disagree": 0}, "on_each_pair's_order": {"agree": 1, "disagree": 0}, "mean_difference": -0.165, "mean_absolute_difference_as_percent_of_the_mean_size": 36.3, "mean_absolute_difference_in_changes_between_members_as_percent_of_their_mean_size": 4.0}, "rev-vdW-DF2 against r²SCAN+rVV10": {"on_each_member's_sign": {"agree": 2, "disagree": 0}, "on_each_pair's_order": {"agree": 1, "disagree": 0}, "mean_difference": 0.11, "mean_absolute_difference_as_percent_of_the_mean_size": 24.2, "mean_absolute_difference_in_changes_between_members_as_percent_of_their_mean_size": 24.0}, "RPBE against r²SCAN+rVV10": {"on_each_member's_sign": {"agree": 0, "disagree": 2}, "on_each_pair's_order": {"agree": 0, "disagree": 0, "too_close_to_tell": 1}, "mean_difference": 0.88, "mean_absolute_difference_as_percent_of_the_mean_size": 193.4, "mean_absolute_difference_in_changes_between_members_as_percent_of_their_mean_size": 112.0}}}, {"quantity": "the adsorption energy, in eV", "methods_and_checks": ["Plane-wave PAW DFT on slabs in the DFT code, with no zero-point terms. A learned potential proposed the structures, r²SCAN+rVV10 converged them, and any other method is a single point on those. This sort of step missed our check against measurements. Against 3 measured activation energies of hydrides' and HCl's sticking on Si(001) and Ge(001), with zero-point terms added and the lowest of our mechanisms for each, r²SCAN+rVV10 was off by 0.33 eV on average (98% of their mean size), and too low in each. On the same structures the error was 0.26 eV (77%) in HSE06-D3(BJ), 0.21 eV (62%) in rev-vdW-DF2, 0.19 eV (57%) in RPBE. An apparent activation energy of sticking is only a rough measure of the saddle's energy from the gas. RPBE has no dispersion term, so can put a state that dispersion binds, as it does a large adsorbed molecule, far too high. The methods' agreement is therefore also counted without it."], "members": [{"member": "H", "r²SCAN+rVV10": -0.62, "HSE06-D3(BJ)": -0.84, "rev-vdW-DF2": -0.6, "RPBE": 0.14, "ωB97M-V": -0.76}, {"member": "none", "r²SCAN+rVV10": -0.83, "HSE06-D3(BJ)": -1.09, "rev-vdW-DF2": -0.83, "RPBE": 0.14}], "agreement": {"margin": 0.03, "all methods but RPBE": {"on_each_member's_sign": {"agree": 2, "disagree": 0}, "on_each_pair's_order": {"agree": 1, "disagree": 0}}, "all methods": {"on_each_member's_sign": {"agree": 0, "disagree": 2}, "on_each_pair's_order": {"agree": 0, "disagree": 0, "too_close_to_tell": 1}}, "HSE06-D3(BJ) against r²SCAN+rVV10": {"on_each_member's_sign": {"agree": 2, "disagree": 0}, "on_each_pair's_order": {"agree": 1, "disagree": 0}, "mean_difference": -0.24, "mean_absolute_difference_as_percent_of_the_mean_size": 33.1, "mean_absolute_difference_in_changes_between_members_as_percent_of_their_mean_size": 19.0}, "rev-vdW-DF2 against r²SCAN+rVV10": {"on_each_member's_sign": {"agree": 2, "disagree": 0}, "on_each_pair's_order": {"agree": 1, "disagree": 0}, "mean_difference": 0.01, "mean_absolute_difference_as_percent_of_the_mean_size": 1.4, "mean_absolute_difference_in_changes_between_members_as_percent_of_their_mean_size": 9.5}, "RPBE against r²SCAN+rVV10": {"on_each_member's_sign": {"agree": 0, "disagree": 2}, "on_each_pair's_order": {"agree": 0, "disagree": 0, "too_close_to_tell": 1}, "mean_difference": 0.865, "mean_absolute_difference_as_percent_of_the_mean_size": 119.3, "mean_absolute_difference_in_changes_between_members_as_percent_of_their_mean_size": 100.0}}}, {"quantity": "the reaction energy, in eV", "methods_and_checks": ["Plane-wave PAW DFT on slabs in the DFT code, with no zero-point terms. A learned potential proposed the structures, r²SCAN+rVV10 converged them, and any other method is a single point on those. This sort of step missed our check against measurements. Against 3 measured activation energies of hydrides' and HCl's sticking on Si(001) and Ge(001), with zero-point terms added and the lowest of our mechanisms for each, r²SCAN+rVV10 was off by 0.33 eV on average (98% of their mean size), and too low in each. On the same structures the error was 0.26 eV (77%) in HSE06-D3(BJ), 0.21 eV (62%) in rev-vdW-DF2, 0.19 eV (57%) in RPBE. An apparent activation energy of sticking is only a rough measure of the saddle's energy from the gas. RPBE has no dispersion term, so can put a state that dispersion binds, as it does a large adsorbed molecule, far too high. The methods' agreement is therefore also counted without it."], "members": [{"member": "H", "r²SCAN+rVV10": -2.41, "HSE06-D3(BJ)": -2.64, "rev-vdW-DF2": -2.15, "RPBE": -1.32, "ωB97M-V": -2.61}, {"member": "none", "r²SCAN+rVV10": -2.5, "HSE06-D3(BJ)": -2.78, "rev-vdW-DF2": -2.22, "RPBE": -1.17}], "agreement": {"margin": 0.03, "all methods but RPBE": {"on_each_member's_sign": {"agree": 2, "disagree": 0}, "on_each_pair's_order": {"agree": 1, "disagree": 0}}, "all methods": {"on_each_member's_sign": {"agree": 2, "disagree": 0}, "on_each_pair's_order": {"agree": 0, "disagree": 1}}, "HSE06-D3(BJ) against r²SCAN+rVV10": {"on_each_member's_sign": {"agree": 2, "disagree": 0}, "on_each_pair's_order": {"agree": 1, "disagree": 0}, "mean_difference": -0.255, "mean_absolute_difference_as_percent_of_the_mean_size": 10.4, "mean_absolute_difference_in_changes_between_members_as_percent_of_their_mean_size": 55.6}, "rev-vdW-DF2 against r²SCAN+rVV10": {"on_each_member's_sign": {"agree": 2, "disagree": 0}, "on_each_pair's_order": {"agree": 1, "disagree": 0}, "mean_difference": 0.27, "mean_absolute_difference_as_percent_of_the_mean_size": 11.0, "mean_absolute_difference_in_changes_between_members_as_percent_of_their_mean_size": 22.2}, "RPBE against r²SCAN+rVV10": {"on_each_member's_sign": {"agree": 2, "disagree": 0}, "on_each_pair's_order": {"agree": 0, "disagree": 1}, "mean_difference": 1.21, "mean_absolute_difference_as_percent_of_the_mean_size": 49.3, "mean_absolute_difference_in_changes_between_members_as_percent_of_their_mean_size": 266.7}}}]}